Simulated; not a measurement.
{"formula": "Zr4C2BiSb", "space_group": "P-6m2", "property": "Mössbauer parameters", "of": {"nucleus": "121Sb"}, "method": {"name": "r²SCAN", "program": "dft", "known_error": "In our tests its isomer shifts missed 16 measured ones by 0.5 mm/s on average, and its quadrupole couplings missed 83 measured ones of various elements, three of them Sb's, by 10% in the median."}, "notes": ["The parameters are for atoms at rest. Velocities are for the γ ray of 37.13 keV. The coupling is eQVzz, for the ground level's tabulated quadrupole moment Q of −543 mb (Stone, IAEA, INDC(NDS)-0833, 2021).", "The isomer shift is against InSb, from the density at the nucleus by a straight line that is fitted to the measured shifts of 16 sites. In our tests that line put InSb itself at +0.47 mm/s, and not at zero. How well it ranks similar crystals hasn't been tested.", "Spin–orbit coupling is left out, which can move the gradients at and beside Bi and Sb. In our tests it moved some heavy elements' by next to nothing, and Bi's in Bi₂Se₃ by over half."], "values": {"sites": {"Sb": {"isomer_shift_mm_per_s": 0.39, "quadrupole_coupling_mm_per_s": 8.44, "Vzz_1e21_V_per_m2": -19.2, "asymmetry": 0, "Vzz_axis": "along c"}}}, "structure": {"cell": {"a": 3.469, "c": 14.148}, "sites": [["Zr", "2g", 0, 0, 0.3412], ["Zr", "2h", "1/3", "2/3", 0.1705], ["C", "2i", "2/3", "1/3", 0.2546], ["Bi", "1a", 0, 0, 0], ["Sb", "1d", "1/3", "2/3", 0.5]], "relaxed_in": "r²SCAN", "starting_structure": "a calculated one from the Open Quantum Materials Database"}, "ground_state": {"method": "r²SCAN", "program": "dft", "energy_above_hull_meV_per_atom": 26, "magnetic_order": "none"}, "notes_on_the_results": {"notes": ["By Löwdin's projections, Sb's valence shell holds 1.59 s and 3.63 p electrons, of which the p orbital along the axis of Vzz holds 1.34 electrons, and the two across it 1.15 each on average. These counts move charge from anions to cations, so they compare only between sites with like neighbours, and to about 0.03 electron. In our tests an imbalance of under 0.2 electron followed the gradient poorly. In a few test crystals an s electron was worth about −19 mm/s of shift, and a p electron +1."]}, "run_times": {"this_property": ["r²SCAN single point with electric field gradients (8 atoms, 3,456 k-points): 15 s on 16 vCPUs (AMD EPYC).", "r²SCAN single point with electric field gradients (8 atoms, 1,620 k-points): 27 s on 4 vCPUs (AMD EPYC).", "r²SCAN single point (8 atoms, 784 k-points): 22 s on 4 vCPUs (AMD EPYC).", "Together these used 7.3 vCPU-minutes."]}}